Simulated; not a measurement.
{"material": "4 layers of MoSe₂, stacked as AbA BcB CaC AbA, in a vertical field", "series": ["4 layers of MoSe₂, stacked as AbA BcB CaC AbA: the vertical field changes"], "method": "Plane-wave PAW DFT in VASP, for free-standing layers, in r²SCAN+rVV10, rev-vdW-DF2 and LDA at 380 eV and 12×12 k-points. Each method's structures were relaxed with no field or carriers, and their atoms are held, so only the electrons respond. A uniform field is applied across the layers, with a dipole correction. The stated field is the one in the vacuum, which is D/ε₀, and is positive upward. HSE06 gives single points on the r²SCAN+rVV10 structures, at 350 eV and 6×6 k-points. Levels are generalised Kohn–Sham ones, on the mesh and the lines of symmetry, or for HSE06 on its mesh and at the main method's edges and valleys. There is no spin or spin–orbit coupling. Each layer's type of structure is assumed, and it may never have been made in that form. The FFT grids are set by hand, so that compared runs share them, and VASP warns wherever one is under its accurate size.", "definitions": "A stacking's letters are its planes' sites from the bottom, with capitals for the anions and a space between layers. The potential's step is the electrostatic potential in the vacuum above less that below, and so is positive where the dipole points up. Here the applied field's own drop is taken out, so the step has the layers' own dipole and the induced one. The screened thickness is the step's slope against the field, which for a uniform slab is its thickness times 1 − 1/ε. A gap is null where it wasn't calculated, or where the vacuum's own levels come near the conduction edge. Each list runs over the stated points.", "known_errors": ["The response to a field wasn't checked against measurements. With no field, r²SCAN+rVV10's steps are 10% off measured ones in bilayers and 20% in thicker stacks, for BN and dichalcogenides. It puts MoS₂'s above those of WS₂, MoSe₂ and WSe₂, where the one study of all four puts it lowest.", "With the atoms held, the lattice's own response is missing.", "Band edges and gaps weren't checked against measurements. These methods' gaps, HSE06's included, are usually under a free layer's quasiparticle gap."], "fields_V_per_nm": [-2, -1, -0.4, 0, 0.4, 1, 2], "stack": {"potential's_step_mV": {"r²SCAN+rVV10": [-4618.1, -2382.6, -1041.9, -148.1, 745.7, 2086.3, 4321.5], "rev-vdW-DF2": [-4728.2, -2446.2, -1077.5, -164.8, 747.9, 2116.4, 4399.4], "LDA": [-4726.4, -2467.5, -1111.9, -208.0, 696.0, 2051.6, 4311.6], "HSE06": [-4573.8, null, null, -143.0, null, null, 4287.2]}, "screened_thickness_A": {"r²SCAN+rVV10": 22.35, "rev-vdW-DF2": 22.82, "LDA": 22.6, "HSE06": 22.15}, "gap_eV": {"r²SCAN+rVV10": [0.956, 1.12, 1.136, 1.117, 1.077, 0.958, 0.727], "rev-vdW-DF2": [0.87, 0.945, 0.944, 0.924, 0.889, 0.819, 0.67], "LDA": [0.827, 0.863, 0.85, 0.828, 0.796, 0.736, 0.61], "HSE06": [1.321, null, null, 1.537, null, null, 1.101]}}, "r²SCAN+rVV10_structure_of_the_stack": {"cell_A": [[2.8598, -1.6511, 0.0], [2.8598, 1.6511, 0.0], [0.0, 0.0, 37.0]], "fractional_positions": {"Se": "0.0000 0.0000 0.1887; 0.0000 0.0000 0.2785; 0.3333 0.3333 0.3664; 0.3333 0.3333 0.4562; 0.6667 0.6667 0.5438; 0.6667 0.6667 0.6336; 0.0000 0.0000 0.7215; 0.0000 0.0000 0.8113", "Mo": "0.3333 0.3333 0.2336; 0.6667 0.6667 0.4112; 0.0000 0.0000 0.5887; 0.3333 0.3333 0.7664"}}, "run_times": ["r²SCAN+rVV10 relaxation in VASP, 2 runs (3 atoms): 43 to 107 s each on 8 vCPUs (AMD EPYC).", "r²SCAN+rVV10 relaxation in VASP (12 atoms): 427 s on 16 vCPUs (AMD EPYC).", "r²SCAN+rVV10 single point and bands in a field in VASP, 6 runs (12 atoms): 212 to 1,716 s each on 32 vCPUs (AMD EPYC).", "r²SCAN+rVV10 single point and bands in VASP (12 atoms): 316 s on 32 vCPUs (Intel Xeon).", "rev-vdW-DF2 relaxation in VASP, 2 runs (3 to 12 atoms): 89 to 513 s each on 8 vCPUs (AMD EPYC).", "rev-vdW-DF2 single point and bands in a field in VASP, 6 runs (12 atoms): 181 to 1,223 s each on 16 vCPUs (AMD EPYC).", "rev-vdW-DF2 single point and bands in VASP (12 atoms): 150 s on 16 vCPUs (AMD EPYC).", "LDA relaxation in VASP, 2 runs (3 to 12 atoms): 33 to 518 s each on 8 vCPUs (AMD EPYC).", "LDA single point and bands in a field in VASP, 6 runs (12 atoms): 108 to 677 s each on 16 vCPUs (AMD EPYC, Intel Xeon).", "LDA single point and bands in VASP (12 atoms): 166 s on 16 vCPUs (AMD EPYC).", "HSE06-D3(BJ) single point in VASP, 3 runs (12 atoms): 756 to 1,389 s each on 32 vCPUs (AMD EPYC, Intel Xeon)."]}